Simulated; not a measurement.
{"formula": "Gd2O3", "space_group": "R-3c", "property": "refractive index and optical absorption", "method": {"name": "r²SCAN by independent particles, moved to HSE06's gap, without excitons, local fields, phonons or spin–orbit coupling", "program": "dft", "known_error": "We have no test on magnets, and in our tests on 54 other crystals with direct gaps over 1.2 eV, it missed the refractive index measured below the gap by 3% on average."}, "notes": ["In a magnet one shift for all transitions is crude, and those within an ion's own shell, which colour many such crystals, are missing. r²SCAN misplaces the f levels of Gd, so the transitions from or to them are unreliable.", "The remaining notes are on the crystal's structure and ground state.", "The gap in r²SCAN is typically 20 to 30% too narrow, by our tests.", "r²SCAN can choose the wrong magnetic order, or give one to a crystal that really has none."], "caution": "The crystal's structure or ground state is in some doubt; see the notes after the results.", "structure": {"cell": {"a": 5.899, "c": 15.235}, "sites": [["Gd", "12c", 0, 0, 0.1406], ["O", "18e", 0.2907, 0, 0.25]], "relaxed_in": "r²SCAN", "starting_structure": "a calculated one from the Alexandria database"}, "values": {"refractive_index_at_long_wavelengths": 1.99, "electronic_permittivity": 3.94, "refractive_index_at_589_nm": 2.02, "refractive_index_at_589_nm_by_polarisation": {"across c": 2.04, "along c": 1.99}, "birefringence_at_long_wavelengths": 0.042, "birefringence_at_589_nm": 0.044, "abbe_number": 40, "onset_of_direct_absorption_at_1_per_μm_eV": 5.83, "onset_above_band_gap_eV": 0.28, "onset_of_direct_absorption_at_10_per_μm_eV": 6.02, "direct_absorption_at_589_nm_per_μm": 0, "efficiency_of_an_ideal_solar_cell_0.5_μm_thick_by_direct_absorption_percent": 0.0}, "measured": ["Measured on Gd2O3 (Ia-3): electronic permittivity 4.41 (square of refractive index).", "Measured on Gd2O3 (Ia-3): electronic permittivity 4.4 (square of refractive index).", "Measured on Gd2O3 (Ia-3): refractive index 1.96.", "Measured on Gd2O3 (C, Ia-3): refractive index 1.977 (at 589 nm).", "Measured on Gd2O3 (Ia-3): refractive index 1.82 (at 5000 nm).", "Measured on Gd2O3 (Ia-3): refractive index 1.88.", "Measured on Gd2O3 (Ia-3): refractive index 1.96 (single crystal, median index)."], "ground_state": {"method": "r²SCAN", "program": "dft", "energy_above_hull_meV_per_atom": 49, "magnetic_order": "antiferromagnetic"}, "notes_on_the_results": {"notes": ["Every transition is moved up by 1.16 eV, which makes the least direct gap 5.81 eV, as in HSE06. The band gap in HSE06 is 5.55 eV, and without phonons nothing is absorbed between the two.", "The transition across r²SCAN's least direct gap, at Γ, is weak: its Kane energy 2|p|²/m is 0.71 eV, as a mean over polarisations (0.00 across c and 2.1 along c). The first transition at that point whose mean Kane energy is 1 eV or more lies 0.03 eV higher.", "Up to 13 eV, the mean ε₂, smoothed, has 5 peaks, of which the lowest in energy and the most prominent are 4.5 at 6.6 eV, 5.0 at 8.8 eV, 5.0 at 10.6 eV and 4.9 at 11.8 eV.", "The onsets share the error of HSE06's gap. In our tests on crystals other than halides to which it gave 4 to 6 eV, HSE06 missed 14 measured band gaps by 0.4 eV on average, nearly always too narrow, and 28 edges of absorption by as much, either way.", "The remaining notes are on the crystal's structure and ground state.", "The crystal lies 49 meV per atom above another structure of this formula, a measured one (COD 4004084) in space group Ia-3."]}, "run_times": {"this_property": ["HSE06 single point with band energies (10 atoms, 50 k-points, bands at 6 k-points, spin-polarised): 45 s on 16 vCPUs (AMD EPYC).", "r²SCAN single point with independent-particle optics, 2 runs (10 atoms, 320 k-points, spin-polarised): 1.9 min (1 k-point for the optics, 69 empty bands) and 12 min (81 empty bands) on 4 vCPUs (AMD EPYC).", "Together these used 66 vCPU-minutes."]}}